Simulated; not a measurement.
{"formula": "LuAl3C3", "space_group": "P6_3/mmc", "property": "Bader charges", "method": {"name": "r²SCAN, with Bader's analysis of the density", "program": "our DFT code", "known_error": "In our tests on over 100 crystals, our DFT code's and VASP's mean charges of an element differed by 0.01 e in the median, and by about 0.3 e at most, in perchlorates, where our DFT code's match a calculation with all the electrons."}, "notes": ["Sites are numbered by element in the order of the structure's list, and are given only where an element's atoms differ by 0.05 e or more.", "A Bader charge is not an oxidation state: in a salt it's usually smaller, and in an alloy it also counts how the atoms share the space.", "Our own script averages the atoms' charges, and gives any maximum of the density on a bond between two like atoms of a non-metal or metalloid to those atoms."], "caution": "The crystal's structure or ground state is in some doubt; see the notes after the results.", "structure": {"cell": {"a": 3.388, "c": 17.041}, "sites": [["Lu", "2a", 0, 0, 0], ["Al", "2c", "1/3", "2/3", 0.25], ["Al", "4f", "1/3", "2/3", 0.6323], ["C", "2d", "1/3", "2/3", 0.75], ["C", "4f", "1/3", "2/3", 0.0906]], "relaxed_in": "r²SCAN", "starting_structure": "a calculated one from the Materials Project"}, "values": {"mean_charges_e": {"Lu": 1.82, "Al": 2.35, "C": -2.96}, "charges_of_unlike_sites_e": {"C1": -3.24, "C2": -2.82}, "mean_basin_volumes_Å3": {"Lu": 12.3, "Al": 4.4, "C": 19.7}}, "ground_state": {"method": "r²SCAN", "program": "our DFT code", "energy_above_hull_meV_per_atom": 0, "magnetic_order": "none"}, "notes_on_the_results": {"notes": ["The remaining notes are on the crystal's structure and ground state.", "In r²SCAN, a gap as narrow as this crystal's is often half the real one, or less."]}, "run_times": {"this_property": ["Our DFT code, r²SCAN single point with Bader charges (14 atoms, 363 k-points): 17 s on 4 vCPUs (AMD EPYC)."]}}